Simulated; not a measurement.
{"formula": "ZnGa6Sn2", "space_group": "C2/m", "property": "Mössbauer parameters", "of": {"nucleus": "119Sn"}, "method": {"name": "r²SCAN", "program": "dft", "known_error": "In our tests its isomer shifts missed 27 measured ones by 0.12 mm/s on average, and its splittings were typically a quarter off, and too large for tin(II)."}, "notes": ["The parameters are for atoms at rest. Velocities are for the γ ray of 23.87 keV. The splitting has the sign of eQVzz, for the excited level's tabulated quadrupole moment Q of −132 mb (Stone, IAEA, INDC(NDS)-0833, 2021).", "The isomer shift is against CaSnO₃ or SnO₂, from the density at the nucleus by a straight line that is fitted to the measured shifts of 27 sites. How well it ranks similar crystals hasn't been tested.", "Spin–orbit coupling is left out, which can move the gradients at and beside Sn. In our tests it moved some heavy elements' by next to nothing, and Bi's in Bi₂Se₃ by over half.", "The remaining notes are on the crystal's structure and ground state.", "r²SCAN puts grey tin, the reference for Sn, about 0.1 eV per atom too far below white tin, the metal (against the real difference in Mehl et al., arXiv:2010.07168). So a metal's formation energy can be about 0.1 eV too high for each Sn atom, as our fit to measured intermetallics also finds, with a wide scatter. That changes its energy above the hull only where elemental Sn is a competing phase."], "structure": {"cell": {"a": 13.092, "b": 6.931, "c": 4.369, "beta": 100.09}, "sites": [["Zn", "2a", 0, 0, 0], ["Ga", "4h", 0, 0.215, 0.5], ["Ga", "8j", 0.1585, 0.2237, 0.094], ["Sn", "4i", 0.3367, 0, 0.4227]], "relaxed_in": "r²SCAN", "starting_structure": "a calculated one from the Alexandria database"}, "values": {"sites": {"Sn": {"isomer_shift_mm_per_s": 2.26, "quadrupole_splitting_mm_per_s": 0.36, "Vzz_1e21_V_per_m2": -4.36, "asymmetry": 0.1, "Vzz_axis": "at 55° to its shortest bond (to Ga)"}}}, "ground_state": {"method": "r²SCAN", "program": "dft", "energy_above_hull_meV_per_atom": 136, "magnetic_order": "none"}, "notes_on_the_results": {"notes": ["At Sn, a coarser mesh of k-points changes the quadrupole splitting by 0.03 mm/s.", "By Löwdin's projections, Sn's valence shell holds 1.31 s and 2.44 p electrons, of which the p orbital along the axis of Vzz holds 0.86 electrons, and the two across it 0.79 each on average. These counts move charge from anions to cations, so they compare only between sites with like neighbours, and to about 0.03 electron. In our tests an imbalance of under 0.2 electron followed the gradient poorly. In a few test crystals an s electron was worth about +3.6 mm/s of shift, and a p electron −0.4."]}, "run_times": {"this_property": ["r²SCAN single point with electric field gradients, 2 runs (9 atoms): 19 s (960 k-points) and 41 s (2,160 k-points) on 16 vCPUs (Intel Xeon).", "r²SCAN single point (9 atoms, 480 k-points): 13 s on 16 vCPUs (AMD EPYC).", "Together these used 19 vCPU-minutes."]}}